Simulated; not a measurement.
{"formula": "CuGaTeSe", "space_group": "Cc", "property": "quasiparticle band gap", "method": {"name": "G₀W₀ from r²SCAN with the DFT code's correction for the incomplete basis, without phonons or spin–orbit coupling, but for the values that name the coupling", "program": "The DFT code, with the basis correction from", "known_error": "In our tests on 40 compounds of Cu, G₀W₀ from r²SCAN with the basis correction and the self-energy's diagonal alone missed 26 measured band gaps by 0.3 eV on average (by 14% in the median) and by 0.8 at worst, and was too wide in 6 and too narrow in 20. It lay from 0.19 eV below to 0.78 eV above the 14 measured optical gaps, which excitons can lower, and differed from them by 7% in the median. Spin–orbit coupling was included in those tests."}, "notes": ["For the gap with spin–orbit coupling, each band edge is moved as the coupling moves it in r²SCAN."], "values": {"band_gap_eV": 1.37, "gap_type": "direct", "valence_top_at": "Γ", "conduction_bottom_at": "Γ", "least_direct_gap_eV": 1.37, "numerical_error_eV": 0.25, "quasiparticle_weight_at_valence_top": 0.72, "quasiparticle_weight_at_conduction_bottom": 0.77, "gap_between_the_same_states_in_r²SCAN_eV": 0.69, "gap_between_the_same_states_with_bare_exchange_eV": 8.3, "band_gap_with_spin_orbit_eV": 1.29, "least_direct_gap_with_spin_orbit_eV": 1.29}, "measured": ["Measured on CuGaSeTe (I-42d): band gap 1.4 eV (film, optical transmittance and reflectance).", "Measured on CuGaSeTe (I-42d): band gap 1.5 eV (film, optical transmittance and reflectance)."], "structure": {"cell": {"a": 8.189, "b": 8.187, "c": 7.026, "beta": 125.01}, "sites": [["Cu", "4a", 0, 0.138, 0], ["Ga", "4a", 0.0242, 0.3854, 0.4995], ["Te", "4a", 0.1337, 0.1195, 0.7503], ["Se", "4a", 0.1417, 0.3725, 0.2492]], "relaxed_in": "r²SCAN+rVV10", "starting_structure": "a calculated one from the Open Quantum Materials Database"}, "ground_state": {"method": "r²SCAN+rVV10", "program": "dft", "energy_above_hull_meV_per_atom": 14, "band_gap_eV": 0.67, "band_gap_with_spin_orbit_eV": 0.59, "magnetic_order": "none"}, "notes_on_the_results": {"notes": ["G₀W₀ starts from r²SCAN without rVV10, whose gap on this structure is 0.69 eV.", "On 72 k-points, with the screening and the empty bands cut off at 100 eV, G₀W₀'s gap is an unconverged 1.04 eV between the final edge states. Extrapolating the mesh, from 32 and 72 points, changes that by +0.05 eV. The DFT code's own correction for the incomplete basis, taken from two further runs on that finer mesh, one without it and one with it and with the program's own choice of bands and screening cutoff, changes it by +0.28 eV. The numerical error is about ±0.25 eV, mostly from the basis. The basis's share of that error isn't measured for this crystal, but is taken as 40% of the correction, and at least 0.25 eV.", "The compact d levels of Cu converge very slowly with the basis in GW, so where they form a band edge, the gap rests on the DFT code's correction for that basis, and may be off by a few tenths of an eV.", "As is usual, this G₀W₀ takes only the self-energy's diagonal, and linearises the quasiparticle equation. The weights Z are from the runs without the basis correction.", "The DFT code gives the quasiparticle levels and their correction for the basis, and our own scripts extrapolate them in k-points and interpolate them onto a denser mesh of k-points."]}, "run_times": {"this_property": ["G₀W₀@r²SCAN quasiparticle energies with their ground state, 2 runs (8 atoms, 502 bands, 100 eV screening cutoff): 42 s (32 k-points) and 1.9 min (72 k-points) on 16 vCPUs (Intel Xeon).", "r²SCAN+rVV10 single point with band energies, 2 runs (8 atoms, 128 k-points): 28 s (bands at 1 k-point) and 33 s (bands at 30 k-points) on 4 vCPUs (Intel Xeon).", "G₀W₀@r²SCAN quasiparticle energies without the basis correction, with their ground state (8 atoms, 72 k-points, 502 bands, 100 eV screening cutoff): 3.0 min on 4 vCPUs (Intel Xeon).", "G₀W₀@r²SCAN quasiparticle energies with the basis correction, with their ground state (8 atoms, 72 k-points, 327 bands, 100 eV screening cutoff): 3.0 min on 4 vCPUs (Intel Xeon).", "r²SCAN single point, 2 runs (8 atoms): 7 s (60 k-points) and 16 s (200 k-points) on 4 vCPUs (AMD EPYC).", "r²SCAN single point with band energies (8 atoms, 128 k-points, bands at 172 k-points): 19 s on 16 vCPUs (AMD EPYC).", "r²SCAN single point with band energies (8 atoms, 128 k-points, bands at 5 k-points): 12 s on 4 vCPUs (AMD EPYC).", "r²SCAN+SOC single point with band energies (8 atoms, 75 k-points, with a search for the band edges over many further k-points): 42 s on 16 vCPUs (Intel Xeon).", "r²SCAN single point with band energies (8 atoms, 128 k-points, bands at 1 k-point): 34 s on 4 vCPUs (Intel Xeon).", "Together these used 91 vCPU-minutes."]}}